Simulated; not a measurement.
{"formula": "BaZrSe2S", "space_group": "P4/mmm", "property": "spin–orbit splittings at the band edges", "method": {"name": "r²SCAN with spin–orbit coupling", "program": "dft", "known_error": "In our tests on 11 semiconductors with no atom heavier than tellurium, r²SCAN's split-off energies were typically 5% under the measured ones (in Carrier and Wei, arXiv:cond-mat/0403409), while its gaps are usually too narrow, and its spin splittings have had only one test against measurement (Sakano et al., arXiv:1205.3005)."}, "notes": ["The bands, and so the gap, were made self-consistent with spin–orbit coupling, with no atom moved.", "The crystal has an inversion, which with time reversal keeps every level twofold, so no band's spins are split."], "caution": "The crystal's structure or ground state is in some doubt; see the notes after the results.", "values": {"r²SCAN_gap_without_the_coupling_eV": 0.51, "r²SCAN_gap_with_the_coupling_eV": 0.41, "valence_top_at": "A", "conduction_bottom_at": "Γ", "valence_spin_splitting_meV": 0, "valence_spin_splitting_coefficient_α_eV_Å": 0, "conduction_split_off_energy_eV": 0.063, "conduction_spin_splitting_meV": 0, "conduction_spin_splitting_coefficient_α_eV_Å": 0}, "structure": {"cell": {"a": 5.265, "c": 4.97}, "sites": [["Ba", "1a", 0, 0, 0], ["Zr", "1d", 0.5, 0.5, 0.5], ["Se", "2e", 0, 0.5, 0.5], ["S", "1c", 0.5, 0.5, 0]], "relaxed_in": "r²SCAN+rVV10", "starting_structure": "a calculated one from the Alexandria database"}, "ground_state": {"method": "r²SCAN+rVV10", "program": "dft", "energy_above_hull_meV_per_atom": 75, "magnetic_order": "none"}, "notes_on_the_results": {"notes": ["Without the coupling, the valence edge at A has three levels within 11 meV. With it, the second pair of levels there lies 79 meV lower than the first, and the third 206 meV lower. The closest fit to one threefold level has a split-off energy of 167 meV. That doesn't count as a value, since the fit misses one of the levels by 36 meV.", "Without the coupling, the conduction edge at Γ has three levels within 70 meV. With it, the second pair of levels there lies 58 meV higher than the first, and the third 109 meV higher. That fits one threefold level which the crystal field has split, with a split-off energy of 63 meV, though the levels' orbitals weren't examined.", "The remaining notes are on the crystal's structure and ground state.", "In r²SCAN+rVV10, a gap as narrow as this crystal's is often half the real one, or less."]}, "run_times": {"this_property": ["r²SCAN single point, 2 runs (5 atoms): 5 s (72 k-points) and 8 s (250 k-points) on 4 vCPUs (AMD EPYC).", "r²SCAN single point with band energies, 2 runs (5 atoms, 180 k-points): 7 s (bands at 12 k-points) and 9 s (bands at 108 k-points) on 4 vCPUs (AMD EPYC).", "r²SCAN+SOC single point with band energies (5 atoms, 108 k-points, with a search for the band edges over many further k-points): 8 s on 16 vCPUs (AMD EPYC).", "Together these used 4.1 vCPU-minutes."]}}